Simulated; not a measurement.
{"formula": "Ca3GeO", "space_group": "Pm-3m", "property": "surface energy and band edges", "of": {"face": "(2 1 0)", "termination": "half a plane of CaGe, with Ca2O at 1.05 Å beneath it as cut"}, "method": {"name": "r²SCAN on a slab, with HSE06 for the band edges that are marked so", "program": "dft", "known_error": "In our tests on ten faces, ionisation energies were on average 0.4 eV off in HSE06 and 0.8 in r²SCAN, and up to 1.1 and 1.7 too low (MgO), and seven faces' affinities 0.3 and 0.4 eV off on average, and up to 0.9 and 1.2; the surface energy is untested."}, "notes": ["The band edges are the crystal's own, and leave out the face's states in the gap.", "The cut leaves half of one plane on each side, and a face that ends in a whole plane can have very different values.", "The cut breaks 20.2 Ca–Ge (3.33 Å) and 6.1 Ca–O (2.35 Å) bonds per nm², for the two new faces together.", "The slab is bare and stoichiometric. A learned potential (PET-OMat) chose its cut and starting positions, from which r²SCAN relaxed it, with its middle held. A reconstruction may have been missed.", "The remaining notes are on the crystal's structure and ground state.", "A measured crystal that otherwise matches it is reported with a distortion to a lower symmetry, which the calculated one lacks."], "caution": "Some of these results are doubtful; see the notes after them.", "values": {"surface_energy_J_per_m2": 1.09, "ionisation_energy_eV": 2.65, "electron_affinity_eV": 2.41, "ionisation_energy_hse06_eV": 2.77, "electron_affinity_hse06_eV": 2.29, "gap_at_face_eV": 0.01, "empty_surface_states_below_conduction_bottom_eV": 0.23, "tensile_surface_stress_averaged_over_directions_N_per_m": 0.2, "outer_atoms_move_out_from_slab_middle_A": {"Ge": -0.39, "Ca": -0.4}}, "structure": {"cell": {"a": 4.704}, "sites": [["Ca", "3c", 0, 0.5, 0.5], ["Ge", "1a", 0, 0, 0], ["O", "1b", 0.5, 0.5, 0.5]], "relaxed_in": "r²SCAN", "starting_structure": "a calculated one from the Materials Project", "slab": {"atoms": 90, "thickness_A": 18.9, "surface_cell": {"a": 9.41, "b": 10.52, "gamma": 90.0}}}, "ground_state": {"method": "r²SCAN", "program": "dft", "energy_above_hull_meV_per_atom": 0, "magnetic_order": "none"}, "notes_on_the_results": {"notes": ["Another cut of this face, which the learned potential puts about as low or lower, wasn't calculated to the end or failed a check.", "The remaining notes are on the crystal's structure and ground state.", "In r²SCAN, a gap as narrow as this crystal's is often half the real one, or less."]}, "run_times": {"this_property": ["The learned potential PET-OMat, first guess at the structure, which DFT may not use (5 atoms): 10 s on 4 vCPUs (Intel Xeon).", "The learned potential PET-OMat, screening and relaxations of candidate slabs, 3 runs (at most 128 atoms): from 30 s (1 face) to 2.5 min (7 faces) on 16 vCPUs, summing to 3.9 min.", "r²SCAN relaxation in a fixed cell, 7 runs (cell with vacuum): from 2.0 min (25 atoms, 20 k-points, 6 steps) to 22 min (90 atoms, 9 k-points, 8 steps) on 16 vCPUs (AMD EPYC), summing to 60 min.", "r²SCAN single point, 10 runs: from 8 s (5 atoms, 330 k-points) to 2.4 min (25 atoms, 36 k-points, cell with vacuum) on 4 vCPUs, summing to 6.7 min.", "r²SCAN single point, 10 runs: from 21 s (10 atoms, 1,008 k-points) to 4.9 min (45 atoms, 72 k-points, cell with vacuum) on 16 vCPUs, summing to 20 min.", "r²SCAN single point with band energies, 2 runs (cell with vacuum): 1.8 min (35 atoms, 30 k-points, bands at 22 k-points) and 12 min (90 atoms, 9 k-points, bands at 12 k-points) on 16 vCPUs (AMD EPYC).", "r²SCAN single point with band energies, 2 runs (5 atoms, bands at 1 k-point): 3 s (128 k-points) and 7 s (256 k-points) on 4 vCPUs.", "HSE06 single point, 3 runs: from 9 s (5 atoms, 128 k-points) to 12 min (30 atoms, 15 k-points, cell with vacuum) on 16 vCPUs, summing to 19 min.", "HSE06 single point (60 atoms, 4 k-points, cell with vacuum): 83 min on 32 vCPUs (Intel Xeon).", "HSE06 single point with band energies (5 atoms, 128 k-points, bands at 2 k-points): 15 s on 16 vCPUs (AMD EPYC).", "Together these used 76 vCPU-hours.", "These runs were for 5 cuts of its faces together."]}}